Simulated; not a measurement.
{"material": "amorphous In₇₁Hf₂₉ oxide", "family": "amorphous oxide semiconductors", "design": {"base": "In", "second": "Hf", "second_percent": 29, "third": null, "third_percent": 0, "fourth": null, "fourth_percent": 0}, "nominal_atomic_percent": {"Hf": 10.96, "In": 26.84, "O": 62.19}, "method": "The learned potential PET-MAD-S 1.6 cooled 6 melts of about 100 atoms (starting temperature 4300 to 4500 K) at 94 to 99 K/ps, with its pressure corrected to DFT's, to 45% of their starting temperature, and then to 300 K in a few ps. r²SCAN+rVV10 then relaxed each glass's atoms and volume at 0 K. Springs kept the hot anions from pairing. So fast a quench leaves more disorder than a real glass has, and the composition may really crystallise or unmix. VASP then calculated the cells in r²SCAN+rVV10 at one k-point, without spin. A cell counts as relaxed if no force is over 0.15 eV/Å. A learned potential proposes how the ions follow a strain or a field, and directions in which it slides are pinned. That can leave one cell's modulus a fifth too high. The moduli are Voigt's averages, an upper bound. Neighbours are counted within 1.32 times the cation's usual distance to its three nearest anions, and their means are over the cations. The mean bond length averages each kind of bond's median. The formation energy is from the elements' crystals and molecules, whose runs had their own cutoff and k-meshes, with no correction. The electrons' responses are plain r²SCAN's. ε∞ is from our DFT code, by perturbation theory on a 3×3×3 mesh, with the cells as VASP had relaxed them. The ions' part of κ is VASP's, with Born charges from a finite field at one k-point. The spectrum is VASP's, of independent electrons on a 3×3×3 mesh, with the empty bands raised by HSE06's shift. Tauc's line is fitted where α is 30,000 to 200,000 per cm, and no gap is given where it ends well below the cells' lowest transitions. The index is at 633 nm, from our DFT code's ε∞, with that spectrum's dispersion.", "check_against_measurements": {"summary": "Against measurements on dense films and bulk glasses of oxides and oxynitrides, this method's mean error, and its root-mean-square error in a change, were: density 1% low and 5% (45 cases); Young's modulus 18% low and 21% (29 cases); index 1% high and 3% (34 cases); dielectric constant κ 3% low and 37% (76 cases); Tauc gap 13% low and 23% (31 cases, and 1 with no value). Over amorphous materials of all sorts, they were 1% high and 2% for 50 bond lengths, and 1% high and 13% for 53 coordination numbers. No formation energy or thermal conductivity was compared. Those cases had ε∞ from VASP's finite field at one k-point, so the index and κ with our DFT code's ε∞ haven't been compared with measurements.", "properties": {"density": {"bar": "met", "least_change_taken_as_resolved": "12%"}, "Young's modulus": {"bar": "missed, with an error in a change of 21% (23% among films), against a bar of 11% and 64% for predicting no change", "least_change_taken_as_resolved": "26%"}, "refractive index": {"bar": "missed, with an error in a change of 4.1% among films, against a bar of 3.5% and 19% for predicting no change", "least_change_taken_as_resolved": "7%"}, "dielectric constant κ": {"bar": "missed, with an error in a change of 37% (45% among films), against a bar of 15% and 90% for predicting no change", "least_change_taken_as_resolved": "57%"}, "mean bond length": {"bar": "missed, with an error in a change of 2.7% among films, against a bar of 2% and 22% for predicting no change", "least_change_taken_as_resolved": "4%"}, "mean coordination number": {"bar": "missed, with an error in a change of 13% (15% among films), against a bar of 10% and 69% for predicting no change", "least_change_taken_as_resolved": "17%"}}}, "density_g_per_cm3": {"mean": 7.654, "standard_error": 0.089, "cells": 6}, "youngs_modulus_gpa": {"mean": 119.092, "standard_error": 6.646, "cells": 6}, "refractive_index": {"mean": 2.139, "standard_error": 0.003, "cells": 4}, "static_dielectric_constant": {"mean": 18.03, "standard_error": 0.478, "cells": 4}, "mean_coordination": {"mean": 5.855, "standard_error": 0.074, "cells": 6}, "mean_bond_length_angstrom": {"mean": 2.143, "standard_error": 0.004, "cells": 6}, "formation_energy_ev_per_atom": {"mean": -2.402, "standard_error": 0.003, "cells": 6}, "reuss_lower_bound_on_youngs_modulus_gpa": 107.463, "neighbours": {"Hf": {"O": {"number": 6.258, "median_distance_angstrom": 2.102}}, "In": {"O": {"number": 5.691, "median_distance_angstrom": 2.162}}, "O": {"Hf": {"number": 1.101, "median_distance_angstrom": 2.102}, "In": {"number": 2.459, "median_distance_angstrom": 2.162}}}, "notes_on_the_results": {"remarks": ["HSE06's highest filled and lowest empty levels at Γ, which may be a defect's, lie 3.06, 2.98, 2.91, 3.05 eV apart in the cells. It puts the six levels on each side of the gap 1.07 eV further apart, on average, than r²SCAN does.", "No Tauc gap is given, since the fitted line ends below the cells' lowest transitions.", "The cells' own indices are 2.147, 2.143, 2.134, 2.134, and those cells' mean density is 7.771 g/cm³."]}, "run_times": ["r²SCAN response to a field in our DFT code, 4 runs (98 to 103 atoms): 32 to 38 s each on one H100."]}